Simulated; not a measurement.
{"material": "amorphous B₀.₇Al₀.₃O₁.₅ on GaN", "family": "amorphous insulators on GaN and silicon carbide", "design": {"channel": "GaN", "host": "B", "guest": "Al", "share": 0.3, "nitrogen": 0}, "what": "one periodic stack of amorphous B₀.₇Al₀.₃O₁.₅ and GaN(0001), with two interfaces", "formula": "Al16Ga120B38H18N120O90", "method": "Quenched from the melt with the learned potential PET-MAD, and partly relaxed in r²SCAN with the channel's inner planes held. The barriers use this stack's line-up, HSE06 edges for the channel, and dielectric-dependent PBE0 edges for the vibrating glass. The channel is two mirrored halves, whose backs are capped with hydrogen and face each other across a gap.", "check_against_measurements": {"summary": "Barriers for holes were compared with 18 photoemission values from three groups, mostly of simple oxides on GaN. A change of insulator within one group's values was 0.63 eV off, against 1.03 eV for predicting no change, but among the metal oxides alone it was hardly better than predicting no change. Barriers for electrons failed the same check (1.6 eV off, no better than no change), and oxynitrides, the interface's own dipole and the other properties are unchecked.", "properties": {"barrier for holes": {"bar": "missed, with an error in a change of 0.63 eV, where 0.5 was allowed and predicting no change gives 1.03", "least_change_taken_as_resolved": "0.65 eV"}}, "failed": {"barrier for electrons": "an error in a change of 1.63 eV, against a bar of 0.50 and 1.60 for predicting no change"}}, "known_limit": "Against 12 measured cases on GaN and SiC, ten of this method's conduction edges were within about 0.8 eV, as often high as low. MgO's was about 3 eV too low, and that of an oxide of Al and Ti 1.5 eV too high. So a change in the barrier for electrons between insulators was no better than predicting none.", "caveats": ["By our own rule, a cell is partly crystallised if its cations' strongest Bragg peak is over half a perfect crystal's. Glassy ones have 0.15 to 0.4 of it, and some lie between.", "The hybrid's gaps of these glasses can miss those of real films by about 2 eV either way. Silica's is 9.9 eV against a measured 8.9 (Afanas'ev and Stesmans, 2000), and MgO's barriers on GaN are 2.3 eV for holes and 0.1 for electrons, against a measured 1.2 and 2.8 (Supardan and colleagues, 2019)."], "quench_ps": 13.8, "partly_crystallised": false, "strongest_bragg_peak_of_the_cations": 0.153, "barriers_ev": {"electrons": 3.749, "holes": 2.342}, "r2scan_gap_at_one_k_point_ev": 1.179, "largest_force_left_ev_angstrom": 0.095, "structure_from_learned_potential": {"lattice_angstrom": [[9.567, 5.524, 0.0], [-9.567, 5.524, 0.0], [0.0, 0.0, 47.391]], "sites_fractional": [["Ga", 0.9979, 0.506, 0.5924], ["Ga", 0.1705, 0.8381, 0.5894], ["Ga", 0.0037, 0.0064, 0.5913], ["Ga", 0.1647, 0.3382, 0.5895], ["Ga", 0.3325, 0.6735, 0.5909], ["Ga", 0.3285, 0.167, 0.5902], ["Ga", 0.4933, 0.4988, 0.5933], ["Ga", 0.6734, 0.8414, 0.5922], ["Ga", 0.5015, 0.0069, 0.5923], ["Ga", 0.6651, 0.3453, 0.5929], ["Ga", 0.8382, 0.6738, 0.5908], ["Ga", 0.836, 0.1746, 0.5926], ["N", 0.164, 0.6676, 0.577], ["N", 0.3369, 0.005, 0.5773], ["N", 0.1657, 0.1727, 0.5768], ["N", 0.333, 0.5065, 0.5783], ["N", 0.5053, 0.8396, 0.5795], ["N", 0.4943, 0.3355, 0.5784], ["N", 0.6622, 0.6671, 0.5801], ["N", 0.8362, 0.0054, 0.5783], ["N", 0.6683, 0.1767, 0.5801], ["N", 0.8328, 0.5055, 0.5781], ["N", 0.0055, 0.8422, 0.5774], ["N", 0.0001, 0.3418, 0.5782], ["Ga", 0.1656, 0.6658, 0.5367], ["Ga", 0.3341, 0.0006, 0.5367], ["Ga", 0.1664, 0.167, 0.5364], ["Ga", 0.3338, 0.5009, 0.5371], ["Ga", 0.5011, 0.8343, 0.5376], ["Ga", 0.4994, 0.3338, 0.5373], ["Ga", 0.6654, 0.6663, 0.5379], ["Ga", 0.8341, 0.0009, 0.5373], ["Ga", 0.6671, 0.1684, 0.5381], ["Ga", 0.8334, 0.5003, 0.5372], ["Ga", 0.001, 0.8348, 0.5367], ["Ga", 0.9998, 0.3347, 0.5372], ["N", 0.0, 0.5, 0.5237], ["N", 0.1667, 0.8333, 0.5237], ["N", 0.0, 0.0, 0.5237], ["N", 0.1667, 0.3333, 0.5237], ["N", 0.3333, 0.6667, 0.5237], ["N", 0.3333, 0.1667, 0.5237], ["N", 0.5, 0.5, 0.5237], ["N", 0.6667, 0.8333, 0.5237], ["N", 0.5, 0.0, 0.5237], ["N", 0.6667, 0.3333, 0.5237], ["N", 0.8333, 0.6667, 0.5237], ["N", 0.8333, 0.1667, 0.5237], ["Ga", 0.0, 0.5, 0.4824], ["Ga", 0.1667, 0.8333, 0.4824], ["Ga", 0.0, 0.0, 0.4824], ["Ga", 0.1667, 0.3333, 0.4824], ["Ga", 0.3333, 0.6667, 0.4824], ["Ga", 0.3333, 0.1667, 0.4824], ["Ga", 0.5, 0.5, 0.4824], ["Ga", 0.6667, 0.8333, 0.4824], ["Ga", 0.5, 0.0, 0.4824], ["Ga", 0.6667, 0.3333, 0.4824], ["Ga", 0.8333, 0.6667, 0.4824], ["Ga", 0.8333, 0.1667, 0.4824], ["N", 0.1667, 0.6667, 0.4689], ["N", 0.3333, 1.0, 0.4689], ["N", 0.1667, 0.1667, 0.4689], ["N", 0.3333, 0.5, 0.4689], ["N", 0.5, 0.8333, 0.4689], ["N", 0.5, 0.3333, 0.4689], ["N", 0.6667, 0.6667, 0.4689], ["N", 0.8333, 1.0, 0.4689], ["N", 0.6667, 0.1667, 0.4689], ["N", 0.8333, 0.5, 0.4689], ["N", 0.0, 0.8333, 0.4689], ["N", 1.0, 0.3333, 0.4689], ["Ga", 0.1667, 0.6667, 0.4276], ["Ga", 0.3333, 1.0, 0.4276], ["Ga", 0.1667, 0.1667, 0.4276], ["Ga", 0.3333, 0.5, 0.4276], ["Ga", 0.5, 0.8333, 0.4276], ["Ga", 0.5, 0.3333, 0.4276], ["Ga", 0.6667, 0.6667, 0.4276], ["Ga", 0.8333, 1.0, 0.4276], ["Ga", 0.6667, 0.1667, 0.4276], ["Ga", 0.8333, 0.5, 0.4276], ["Ga", 0.0, 0.8333, 0.4276], ["Ga", 1.0, 0.3333, 0.4276], ["N", 0.0, 0.5, 0.4141], ["N", 0.1667, 0.8333, 0.4141], ["N", 0.0, 0.0, 0.4141], ["N", 0.1667, 0.3333, 0.4141], ["N", 0.3333, 0.6667, 0.4141], ["N", 0.3333, 0.1667, 0.4141], ["N", 0.5, 0.5, 0.4141], ["N", 0.6667, 0.8333, 0.4141], ["N", 0.5, 0.0, 0.4141], ["N", 0.6667, 0.3333, 0.4141], ["N", 0.8333, 0.6667, 0.4141], ["N", 0.8333, 0.1667, 0.4141], ["Ga", 0.0, 0.5, 0.3728], ["Ga", 0.1667, 0.8333, 0.3728], ["Ga", 0.0, 0.0, 0.3728], ["Ga", 0.1667, 0.3333, 0.3728], ["Ga", 0.3333, 0.6667, 0.3728], ["Ga", 0.3333, 0.1667, 0.3728], ["Ga", 0.5, 0.5, 0.3728], ["Ga", 0.6667, 0.8333, 0.3728], ["Ga", 0.5, 0.0, 0.3728], ["Ga", 0.6667, 0.3333, 0.3728], ["Ga", 0.8333, 0.6667, 0.3728], ["Ga", 0.8333, 0.1667, 0.3728], ["N", 0.1667, 0.6667, 0.3593], ["N", 0.3333, 1.0, 0.3593], ["N", 0.1667, 0.1667, 0.3593], ["N", 0.3333, 0.5, 0.3593], ["N", 0.5, 0.8333, 0.3593], ["N", 0.5, 0.3333, 0.3593], ["N", 0.6667, 0.6667, 0.3593], ["N", 0.8333, 1.0, 0.3593], ["N", 0.6667, 0.1667, 0.3593], ["N", 0.8333, 0.5, 0.3593], ["N", 0.0, 0.8333, 0.3593], ["N", 1.0, 0.3333, 0.3593], ["H", 0.3333, 1.0, 0.3378], ["H", 0.1667, 0.1667, 0.3378], ["H", 0.3333, 0.5, 0.3378], ["H", 0.5, 0.8333, 0.3378], ["H", 0.6667, 0.6667, 0.3378], ["H", 0.6667, 0.1667, 0.3378], ["H", 0.8333, 0.5, 0.3378], ["H", 0.0, 0.8333, 0.3378], ["H", 1.0, 0.3333, 0.3378], ["Ga", 0.0059, 0.5026, 0.0016], ["Ga", 0.1691, 0.8343, 0.0018], ["Ga", 0.9975, 0.9932, 0.9998], ["Ga", 0.1711, 0.3276, 0.9988], ["Ga", 0.3328, 0.67, 0.0005], ["Ga", 0.329, 0.1663, 0.0034], ["Ga", 0.5024, 0.5051, 0.0002], ["Ga", 0.6636, 0.832, 0.9994], ["Ga", 0.5005, 0.9996, 0.9992], ["Ga", 0.662, 0.3362, 0.9996], ["Ga", 0.8345, 0.6701, 0.0011], ["Ga", 0.833, 0.1611, 0.9985], ["N", 0.1679, 0.6679, 0.0153], ["N", 0.3363, 0.0019, 0.014], ["N", 0.1601, 0.1605, 0.0149], ["N", 0.333, 0.5017, 0.0123], ["N", 0.4975, 0.8358, 0.0145], ["N", 0.4974, 0.3349, 0.0141], ["N", 0.6679, 0.6678, 0.0143], ["N", 0.8327, 0.9967, 0.0133], ["N", 0.6665, 0.17, 0.0117], ["N", 0.8335, 0.4989, 0.0124], ["N", 0.0032, 0.8318, 0.0149], ["N", 0.0033, 0.3312, 0.0119], ["Ga", 0.1674, 0.6671, 0.0556], ["Ga", 0.3343, 0.9998, 0.0551], ["Ga", 0.1649, 0.1655, 0.0553], ["Ga", 0.3333, 0.5003, 0.0542], ["Ga", 0.4999, 0.8339, 0.0549], ["Ga", 0.5002, 0.3341, 0.0551], ["Ga", 0.6668, 0.6673, 0.0549], ["Ga", 0.8332, 0.9992, 0.0543], ["Ga", 0.6666, 0.1669, 0.0539], ["Ga", 0.8333, 0.5, 0.0544], ["Ga", 0.0006, 0.8336, 0.0553], ["Ga", 0.0006, 0.3322, 0.054], ["N", 0.0, 0.5, 0.0683], ["N", 0.1667, 0.8333, 0.0683], ["N", 0.0, 0.0, 0.0683], ["N", 0.1667, 0.3333, 0.0683], ["N", 0.3333, 0.6667, 0.0683], ["N", 0.3333, 0.1667, 0.0683], ["N", 0.5, 0.5, 0.0683], ["N", 0.6667, 0.8333, 0.0683], ["N", 0.5, 0.0, 0.0683], ["N", 0.6667, 0.3333, 0.0683], ["N", 0.8333, 0.6667, 0.0683], ["N", 0.8333, 0.1667, 0.0683], ["Ga", 0.0, 0.5, 0.1096], ["Ga", 0.1667, 0.8333, 0.1096], ["Ga", 0.0, 0.0, 0.1096], ["Ga", 0.1667, 0.3333, 0.1096], ["Ga", 0.3333, 0.6667, 0.1096], ["Ga", 0.3333, 0.1667, 0.1096], ["Ga", 0.5, 0.5, 0.1096], ["Ga", 0.6667, 0.8333, 0.1096], ["Ga", 0.5, 0.0, 0.1096], ["Ga", 0.6667, 0.3333, 0.1096], ["Ga", 0.8333, 0.6667, 0.1096], ["Ga", 0.8333, 0.1667, 0.1096], ["N", 0.1667, 0.6667, 0.1231], ["N", 0.3333, 1.0, 0.1231], ["N", 0.1667, 0.1667, 0.1231], ["N", 0.3333, 0.5, 0.1231], ["N", 0.5, 0.8333, 0.1231], ["N", 0.5, 0.3333, 0.1231], ["N", 0.6667, 0.6667, 0.1231], ["N", 0.8333, 1.0, 0.1231], ["N", 0.6667, 0.1667, 0.1231], ["N", 0.8333, 0.5, 0.1231], ["N", 0.0, 0.8333, 0.1231], ["N", 1.0, 0.3333, 0.1231], ["Ga", 0.1667, 0.6667, 0.1644], ["Ga", 0.3333, 1.0, 0.1644], ["Ga", 0.1667, 0.1667, 0.1644], ["Ga", 0.3333, 0.5, 0.1644], ["Ga", 0.5, 0.8333, 0.1644], ["Ga", 0.5, 0.3333, 0.1644], ["Ga", 0.6667, 0.6667, 0.1644], ["Ga", 0.8333, 1.0, 0.1644], ["Ga", 0.6667, 0.1667, 0.1644], ["Ga", 0.8333, 0.5, 0.1644], ["Ga", 0.0, 0.8333, 0.1644], ["Ga", 1.0, 0.3333, 0.1644], ["N", 0.0, 0.5, 0.1779], ["N", 0.1667, 0.8333, 0.1779], ["N", 0.0, 0.0, 0.1779], ["N", 0.1667, 0.3333, 0.1779], ["N", 0.3333, 0.6667, 0.1779], ["N", 0.3333, 0.1667, 0.1779], ["N", 0.5, 0.5, 0.1779], ["N", 0.6667, 0.8333, 0.1779], ["N", 0.5, 0.0, 0.1779], ["N", 0.6667, 0.3333, 0.1779], ["N", 0.8333, 0.6667, 0.1779], ["N", 0.8333, 0.1667, 0.1779], ["Ga", 0.0, 0.5, 0.2192], ["Ga", 0.1667, 0.8333, 0.2192], ["Ga", 0.0, 0.0, 0.2192], ["Ga", 0.1667, 0.3333, 0.2192], ["Ga", 0.3333, 0.6667, 0.2192], ["Ga", 0.3333, 0.1667, 0.2192], ["Ga", 0.5, 0.5, 0.2192], ["Ga", 0.6667, 0.8333, 0.2192], ["Ga", 0.5, 0.0, 0.2192], ["Ga", 0.6667, 0.3333, 0.2192], ["Ga", 0.8333, 0.6667, 0.2192], ["Ga", 0.8333, 0.1667, 0.2192], ["N", 0.1667, 0.6667, 0.2327], ["N", 0.3333, 1.0, 0.2327], ["N", 0.1667, 0.1667, 0.2327], ["N", 0.3333, 0.5, 0.2327], ["N", 0.5, 0.8333, 0.2327], ["N", 0.5, 0.3333, 0.2327], ["N", 0.6667, 0.6667, 0.2327], ["N", 0.8333, 1.0, 0.2327], ["N", 0.6667, 0.1667, 0.2327], ["N", 0.8333, 0.5, 0.2327], ["N", 0.0, 0.8333, 0.2327], ["N", 1.0, 0.3333, 0.2327], ["H", 0.3333, 1.0, 0.2542], ["H", 0.1667, 0.1667, 0.2542], ["H", 0.3333, 0.5, 0.2542], ["H", 0.5, 0.8333, 0.2542], ["H", 0.6667, 0.6667, 0.2542], ["H", 0.6667, 0.1667, 0.2542], ["H", 0.8333, 0.5, 0.2542], ["H", 0.0, 0.8333, 0.2542], ["H", 1.0, 0.3333, 0.2542], ["O", 0.4565, 0.1638, 0.9191], ["O", 0.6236, 0.5814, 0.8524], ["O", 0.1273, 0.4728, 0.687], ["B", 0.0223, 0.9775, 0.7497], ["B", 0.9912, 0.575, 0.6554], ["O", 0.6365, 0.3646, 0.9599], ["B", 0.1929, 0.6072, 0.7683], ["O", 0.3023, 0.4148, 0.6721], ["O", 0.6449, 0.417, 0.6274], ["B", 0.731, 0.9199, 0.6585], ["O", 0.3014, 0.6788, 0.6291], ["O", 0.4503, 0.0036, 0.6784], ["O", 0.1271, 0.5243, 0.8279], ["O", 0.2159, 0.9601, 0.7106], ["O", 0.8127, 0.6157, 0.8827], ["O", 0.28, 0.672, 0.7929], ["O", 0.1403, 0.1287, 0.8481], ["B", 0.9716, 0.6998, 0.6932], ["B", 0.2717, 0.2171, 0.8569], ["B", 0.1731, 0.6393, 0.8961], ["B", 0.0028, 0.6065, 0.7403], ["B", 0.1718, 0.3715, 0.6921], ["O", 0.6244, 0.8597, 0.8623], ["O", 0.9043, 0.8358, 0.8334], ["O", 0.4458, 0.8241, 0.7624], ["O", 0.6888, 0.8339, 0.8044], ["Al", 0.9905, 0.167, 0.6482], ["O", 0.8935, 0.5804, 0.8314], ["B", 0.4032, 0.6566, 0.8973], ["Al", 0.4856, 0.8265, 0.9471], ["B", 0.9472, 0.4769, 0.9461], ["B", 0.7369, 0.8836, 0.8787], ["O", 0.9037, 0.3478, 0.9569], ["B", 0.781, 0.1455, 0.7501], ["O", 0.4065, 0.5044, 0.7482], ["B", 0.8045, 0.2131, 0.8421], ["B", 0.3373, 0.1672, 0.9052], ["O", 0.4888, 0.9846, 0.6304], ["O", 0.4602, 0.7718, 0.9127], ["B", 0.2222, 0.7323, 0.6377], ["B", 0.5565, 0.9323, 0.7496], ["O", 0.8667, 0.999, 0.8735], ["O", 0.8863, 0.5001, 0.9245], ["B", 0.5904, 0.455, 0.9482], ["B", 0.2601, 0.5905, 0.82], ["B", 0.5691, 0.3523, 0.7039], ["O", 0.5336, 0.4091, 0.7253], ["B", 0.5051, 0.0676, 0.6522], ["O", 0.1803, 0.0615, 0.671], ["O", 0.6126, 0.4602, 0.9187], ["O", 0.3096, 0.6958, 0.9612], ["O", 0.2862, 0.2437, 0.9208], ["Al", 0.4428, 0.5206, 0.8512], ["O", 0.0612, 0.887, 0.8796], ["O", 0.375, 0.5998, 0.8297], ["Al", 0.8316, 0.8203, 0.7979], ["B", 0.8016, 0.2163, 0.9453], ["O", 0.6733, 0.6584, 0.6587], ["O", 0.8535, 0.0147, 0.6715], ["O", 0.556, 0.389, 0.6748], ["B", 0.2701, 0.4547, 0.7415], ["B", 0.4877, 0.5054, 0.7256], ["O", 0.8537, 0.4537, 0.7909], ["O", 0.6775, 0.0203, 0.7617], ["O", 0.186, 0.8214, 0.6274], ["O", 0.9978, 0.006, 0.7227], ["O", 0.1881, 0.4945, 0.7566], ["O", 0.1139, 0.6616, 0.7594], ["O", 0.8021, 0.6444, 0.7929], ["B", 0.1896, 0.7076, 0.9518], ["B", 0.179, 0.0803, 0.6427], ["O", 0.5231, 0.5066, 0.9617], ["O", 0.4269, 0.481, 0.6323], ["O", 0.0597, 0.2354, 0.6824], ["O", 0.7869, 0.1096, 0.9613], ["O", 0.4728, 0.981, 0.9588], ["Al", 0.4854, 0.0852, 0.7138], ["O", 0.7456, 0.8627, 0.6319], ["O", 0.6065, 0.2565, 0.7075], ["Al", 0.9965, 0.9764, 0.8583], ["O", 0.0508, 0.0557, 0.6306], ["O", 0.8986, 0.4721, 0.7415], ["O", 0.1588, 0.013, 0.7563], ["O", 0.8466, 0.1547, 0.7261], ["O", 0.3003, 0.1404, 0.6285], ["O", 0.9971, 0.9531, 0.962], ["O", 0.7262, 0.7867, 0.8981], ["Al", 0.4752, 0.8591, 0.6893], ["O", 0.9249, 0.9203, 0.7696], ["O", 0.2059, 0.2995, 0.9623], ["B", 0.2059, 0.6096, 0.6831], ["Al", 0.9342, 0.0976, 0.7052], ["B", 0.253, 0.0174, 0.7377], ["Al", 0.9912, 0.5091, 0.8473], ["B", 0.0981, 0.9106, 0.9064], ["O", 0.8646, 0.7311, 0.6271], ["O", 0.8725, 0.3317, 0.8537], ["O", 0.8534, 0.6976, 0.963], ["O", 0.3087, 0.1468, 0.9642], ["O", 0.605, 0.8689, 0.669], ["O", 0.8658, 0.1794, 0.6295], ["O", 0.3397, 0.1766, 0.8767], ["O", 0.9651, 0.5103, 0.631], ["B", 0.5965, 0.3373, 0.6505], ["B", 0.8505, 0.3934, 0.7656], ["O", 0.9097, 0.5805, 0.6761], ["O", 0.1674, 0.7021, 0.9208], ["O", 0.2652, 0.6041, 0.8871], ["O", 0.0131, 0.8263, 0.6812], ["O", 0.5821, 0.2091, 0.6507], ["B", 0.1279, 0.9508, 0.6895], ["B", 0.2918, 0.4063, 0.6433], ["O", 0.3901, 0.0739, 0.7434], ["O", 0.2259, 0.9993, 0.9165], ["O", 0.1996, 0.8379, 0.9621], ["O", 0.1435, 0.6661, 0.6637], ["O", 0.3444, 0.3464, 0.846], ["Al", 0.5105, 0.5307, 0.6698], ["Al", 0.8056, 0.6647, 0.8476], ["B", 0.4127, 0.8046, 0.7905], ["O", 0.8021, 0.256, 0.7665], ["O", 0.0564, 0.6094, 0.8792], ["Al", 0.6311, 0.2987, 0.924], ["O", 0.0565, 0.5789, 0.9627], ["O", 0.2108, 0.3624, 0.7199], ["O", 0.6072, 0.8032, 0.9639], ["O", 0.7255, 0.2131, 0.9229], ["Al", 0.6296, 0.91, 0.8276], ["O", 0.4688, 0.879, 0.813], ["Al", 0.9511, 0.651, 0.9041], ["B", 0.8495, 0.5635, 0.8027], ["B", 0.2632, 0.2329, 0.9489], ["O", 0.5358, 0.9544, 0.7213], ["Al", 0.3399, 0.0183, 0.9453], ["O", 0.4586, 0.5748, 0.8886], ["Al", 0.6434, 0.6077, 0.8926], ["B", 0.7634, 0.7412, 0.64], ["O", 0.9938, 0.8083, 0.9245], ["O", 0.1674, 0.3322, 0.6297], ["B", 0.9447, 0.823, 0.9518], ["O", 0.0022, 0.6954, 0.7208], ["O", 0.5156, 0.5924, 0.704], ["O", 0.7318, 0.1014, 0.8293], ["O", 0.3285, 0.7009, 0.6937]]}, "structure_after_r2scan": {"lattice_angstrom": [[9.567, 5.524, 0.0], [-9.567, 5.524, 0.0], [0.0, 0.0, 47.391]], "sites_fractional": [["Ga", 0.9989, 0.501, 0.5923], ["Ga", 0.1725, 0.8331, 0.5903], ["Ga", 0.0069, 0.003, 0.5916], ["Ga", 0.1664, 0.3344, 0.5902], ["Ga", 0.3352, 0.6701, 0.5905], ["Ga", 0.3317, 0.1634, 0.5904], ["Ga", 0.4942, 0.4945, 0.5932], ["Ga", 0.6756, 0.8365, 0.5922], ["Ga", 0.5037, 0.0023, 0.5921], ["Ga", 0.6668, 0.3396, 0.5933], ["Ga", 0.8402, 0.6697, 0.5904], ["Ga", 0.8385, 0.1693, 0.5933], ["N", 0.1654, 0.6636, 0.5771], ["N", 0.338, 0.0002, 0.5775], ["N", 0.1683, 0.1697, 0.5772], ["N", 0.3341, 0.5021, 0.5784], ["N", 0.5079, 0.8356, 0.579], ["N", 0.4974, 0.3326, 0.5785], ["N", 0.6639, 0.663, 0.58], ["N", 0.8386, 0.0009, 0.5785], ["N", 0.6714, 0.1727, 0.5803], ["N", 0.8337, 0.5009, 0.5782], ["N", 0.0079, 0.8388, 0.5778], ["N", 0.0017, 0.3372, 0.5785], ["Ga", 0.1657, 0.6656, 0.5367], ["Ga", 0.3341, 0.9999, 0.5368], ["Ga", 0.1667, 0.1669, 0.5366], ["Ga", 0.3336, 0.5002, 0.5372], ["Ga", 0.5015, 0.834, 0.5375], ["Ga", 0.4999, 0.3335, 0.5374], ["Ga", 0.6655, 0.6658, 0.5378], ["Ga", 0.8343, 0.0004, 0.5374], ["Ga", 0.6676, 0.1681, 0.5382], ["Ga", 0.8334, 0.4996, 0.5373], ["Ga", 0.0016, 0.8348, 0.5369], ["Ga", 1.0, 0.3341, 0.5374], ["N", 0.0, 0.5, 0.5237], ["N", 0.1667, 0.8333, 0.5237], ["N", 0.0, 0.0, 0.5237], ["N", 0.1667, 0.3333, 0.5237], ["N", 0.3333, 0.6667, 0.5237], ["N", 0.3333, 0.1667, 0.5237], ["N", 0.5, 0.5, 0.5237], ["N", 0.6667, 0.8333, 0.5237], ["N", 0.5, 0.0, 0.5237], ["N", 0.6667, 0.3333, 0.5237], ["N", 0.8333, 0.6667, 0.5237], ["N", 0.8333, 0.1667, 0.5237], ["Ga", 0.0, 0.5, 0.4824], ["Ga", 0.1667, 0.8333, 0.4824], ["Ga", 0.0, 0.0, 0.4824], ["Ga", 0.1667, 0.3333, 0.4824], ["Ga", 0.3333, 0.6667, 0.4824], ["Ga", 0.3333, 0.1667, 0.4824], ["Ga", 0.5, 0.5, 0.4824], ["Ga", 0.6667, 0.8333, 0.4824], ["Ga", 0.5, 0.0, 0.4824], ["Ga", 0.6667, 0.3333, 0.4824], ["Ga", 0.8333, 0.6667, 0.4824], ["Ga", 0.8333, 0.1667, 0.4824], ["N", 0.1667, 0.6667, 0.4689], ["N", 0.3333, 1.0, 0.4689], ["N", 0.1667, 0.1667, 0.4689], ["N", 0.3333, 0.5, 0.4689], ["N", 0.5, 0.8333, 0.4689], ["N", 0.5, 0.3333, 0.4689], ["N", 0.6667, 0.6667, 0.4689], ["N", 0.8333, 1.0, 0.4689], ["N", 0.6667, 0.1667, 0.4689], ["N", 0.8333, 0.5, 0.4689], ["N", 0.0, 0.8333, 0.4689], ["N", 1.0, 0.3333, 0.4689], ["Ga", 0.1667, 0.6667, 0.4276], ["Ga", 0.3333, 1.0, 0.4276], ["Ga", 0.1667, 0.1667, 0.4276], ["Ga", 0.3333, 0.5, 0.4276], ["Ga", 0.5, 0.8333, 0.4276], ["Ga", 0.5, 0.3333, 0.4276], ["Ga", 0.6667, 0.6667, 0.4276], ["Ga", 0.8333, 1.0, 0.4276], ["Ga", 0.6667, 0.1667, 0.4276], ["Ga", 0.8333, 0.5, 0.4276], ["Ga", 0.0, 0.8333, 0.4276], ["Ga", 1.0, 0.3333, 0.4276], ["N", 0.0, 0.5, 0.4141], ["N", 0.1667, 0.8333, 0.4141], ["N", 0.0, 0.0, 0.4141], ["N", 0.1667, 0.3333, 0.4141], ["N", 0.3333, 0.6667, 0.4141], ["N", 0.3333, 0.1667, 0.4141], ["N", 0.5, 0.5, 0.4141], ["N", 0.6667, 0.8333, 0.4141], ["N", 0.5, 0.0, 0.4141], ["N", 0.6667, 0.3333, 0.4141], ["N", 0.8333, 0.6667, 0.4141], ["N", 0.8333, 0.1667, 0.4141], ["Ga", 0.0, 0.5, 0.3728], ["Ga", 0.1667, 0.8333, 0.3728], ["Ga", 0.0, 0.0, 0.3728], ["Ga", 0.1667, 0.3333, 0.3728], ["Ga", 0.3333, 0.6667, 0.3728], ["Ga", 0.3333, 0.1667, 0.3728], ["Ga", 0.5, 0.5, 0.3728], ["Ga", 0.6667, 0.8333, 0.3728], ["Ga", 0.5, 0.0, 0.3728], ["Ga", 0.6667, 0.3333, 0.3728], ["Ga", 0.8333, 0.6667, 0.3728], ["Ga", 0.8333, 0.1667, 0.3728], ["N", 0.1667, 0.6667, 0.3593], ["N", 0.3333, 1.0, 0.3593], ["N", 0.1667, 0.1667, 0.3593], ["N", 0.3333, 0.5, 0.3593], ["N", 0.5, 0.8333, 0.3593], ["N", 0.5, 0.3333, 0.3593], ["N", 0.6667, 0.6667, 0.3593], ["N", 0.8333, 1.0, 0.3593], ["N", 0.6667, 0.1667, 0.3593], ["N", 0.8333, 0.5, 0.3593], ["N", 0.0, 0.8333, 0.3593], ["N", 1.0, 0.3333, 0.3593], ["H", 0.3333, 1.0, 0.3378], ["H", 0.1667, 0.1667, 0.3378], ["H", 0.3333, 0.5, 0.3378], ["H", 0.5, 0.8333, 0.3378], ["H", 0.6667, 0.6667, 0.3378], ["H", 0.6667, 0.1667, 0.3378], ["H", 0.8333, 0.5, 0.3378], ["H", 0.0, 0.8333, 0.3378], ["H", 1.0, 0.3333, 0.3378], ["Ga", 0.0018, 0.4997, 0.0011], ["Ga", 0.167, 0.8327, 0.0015], ["Ga", 0.9953, 0.9922, 0.9997], ["Ga", 0.1702, 0.3265, 0.9988], ["Ga", 0.3298, 0.6685, 0.0004], ["Ga", 0.3278, 0.1654, 0.0032], ["Ga", 0.5009, 0.5044, 0.0001], ["Ga", 0.6614, 0.8316, 0.9993], ["Ga", 0.4986, 0.998, 0.9988], ["Ga", 0.6616, 0.3359, 0.9995], ["Ga", 0.8323, 0.67, 0.0015], ["Ga", 0.833, 0.1618, 0.9988], ["N", 0.165, 0.666, 0.0151], ["N", 0.3348, 0.0007, 0.0138], ["N", 0.1589, 0.1592, 0.0148], ["N", 0.3316, 0.5009, 0.0123], ["N", 0.4947, 0.8343, 0.0144], ["N", 0.4962, 0.3341, 0.0141], ["N", 0.6655, 0.6677, 0.0144], ["N", 0.831, 0.9965, 0.0133], ["N", 0.665, 0.1688, 0.0116], ["N", 0.8319, 0.499, 0.0126], ["N", 0.0022, 0.8314, 0.0149], ["N", 0.0035, 0.3314, 0.0119], ["Ga", 0.167, 0.667, 0.0554], ["Ga", 0.3342, 0.9997, 0.0549], ["Ga", 0.1646, 0.1654, 0.0552], ["Ga", 0.3331, 0.5003, 0.0541], ["Ga", 0.4995, 0.8337, 0.0548], ["Ga", 0.5, 0.3341, 0.055], ["Ga", 0.6664, 0.6674, 0.0549], ["Ga", 0.833, 0.9991, 0.0543], ["Ga", 0.666, 0.1667, 0.0538], ["Ga", 0.8331, 0.5001, 0.0544], ["Ga", 0.0007, 0.8337, 0.0553], ["Ga", 0.0009, 0.3325, 0.054], ["N", 0.0, 0.5, 0.0683], ["N", 0.1667, 0.8333, 0.0683], ["N", 0.0, 0.0, 0.0683], ["N", 0.1667, 0.3333, 0.0683], ["N", 0.3333, 0.6667, 0.0683], ["N", 0.3333, 0.1667, 0.0683], ["N", 0.5, 0.5, 0.0683], ["N", 0.6667, 0.8333, 0.0683], ["N", 0.5, 0.0, 0.0683], ["N", 0.6667, 0.3333, 0.0683], ["N", 0.8333, 0.6667, 0.0683], ["N", 0.8333, 0.1667, 0.0683], ["Ga", 0.0, 0.5, 0.1096], ["Ga", 0.1667, 0.8333, 0.1096], ["Ga", 0.0, 0.0, 0.1096], ["Ga", 0.1667, 0.3333, 0.1096], ["Ga", 0.3333, 0.6667, 0.1096], ["Ga", 0.3333, 0.1667, 0.1096], ["Ga", 0.5, 0.5, 0.1096], ["Ga", 0.6667, 0.8333, 0.1096], ["Ga", 0.5, 0.0, 0.1096], ["Ga", 0.6667, 0.3333, 0.1096], ["Ga", 0.8333, 0.6667, 0.1096], ["Ga", 0.8333, 0.1667, 0.1096], ["N", 0.1667, 0.6667, 0.1231], ["N", 0.3333, 1.0, 0.1231], ["N", 0.1667, 0.1667, 0.1231], ["N", 0.3333, 0.5, 0.1231], ["N", 0.5, 0.8333, 0.1231], ["N", 0.5, 0.3333, 0.1231], ["N", 0.6667, 0.6667, 0.1231], ["N", 0.8333, 1.0, 0.1231], ["N", 0.6667, 0.1667, 0.1231], ["N", 0.8333, 0.5, 0.1231], ["N", 0.0, 0.8333, 0.1231], ["N", 1.0, 0.3333, 0.1231], ["Ga", 0.1667, 0.6667, 0.1644], ["Ga", 0.3333, 1.0, 0.1644], ["Ga", 0.1667, 0.1667, 0.1644], ["Ga", 0.3333, 0.5, 0.1644], ["Ga", 0.5, 0.8333, 0.1644], ["Ga", 0.5, 0.3333, 0.1644], ["Ga", 0.6667, 0.6667, 0.1644], ["Ga", 0.8333, 1.0, 0.1644], ["Ga", 0.6667, 0.1667, 0.1644], ["Ga", 0.8333, 0.5, 0.1644], ["Ga", 0.0, 0.8333, 0.1644], ["Ga", 1.0, 0.3333, 0.1644], ["N", 0.0, 0.5, 0.1779], ["N", 0.1667, 0.8333, 0.1779], ["N", 0.0, 0.0, 0.1779], ["N", 0.1667, 0.3333, 0.1779], ["N", 0.3333, 0.6667, 0.1779], ["N", 0.3333, 0.1667, 0.1779], ["N", 0.5, 0.5, 0.1779], ["N", 0.6667, 0.8333, 0.1779], ["N", 0.5, 0.0, 0.1779], ["N", 0.6667, 0.3333, 0.1779], ["N", 0.8333, 0.6667, 0.1779], ["N", 0.8333, 0.1667, 0.1779], ["Ga", 0.0, 0.5, 0.2192], ["Ga", 0.1667, 0.8333, 0.2192], ["Ga", 0.0, 0.0, 0.2192], ["Ga", 0.1667, 0.3333, 0.2192], ["Ga", 0.3333, 0.6667, 0.2192], ["Ga", 0.3333, 0.1667, 0.2192], ["Ga", 0.5, 0.5, 0.2192], ["Ga", 0.6667, 0.8333, 0.2192], ["Ga", 0.5, 0.0, 0.2192], ["Ga", 0.6667, 0.3333, 0.2192], ["Ga", 0.8333, 0.6667, 0.2192], ["Ga", 0.8333, 0.1667, 0.2192], ["N", 0.1667, 0.6667, 0.2327], ["N", 0.3333, 1.0, 0.2327], ["N", 0.1667, 0.1667, 0.2327], ["N", 0.3333, 0.5, 0.2327], ["N", 0.5, 0.8333, 0.2327], ["N", 0.5, 0.3333, 0.2327], ["N", 0.6667, 0.6667, 0.2327], ["N", 0.8333, 1.0, 0.2327], ["N", 0.6667, 0.1667, 0.2327], ["N", 0.8333, 0.5, 0.2327], ["N", 0.0, 0.8333, 0.2327], ["N", 1.0, 0.3333, 0.2327], ["H", 0.3333, 1.0, 0.2542], ["H", 0.1667, 0.1667, 0.2542], ["H", 0.3333, 0.5, 0.2542], ["H", 0.5, 0.8333, 0.2542], ["H", 0.6667, 0.6667, 0.2542], ["H", 0.6667, 0.1667, 0.2542], ["H", 0.8333, 0.5, 0.2542], ["H", 0.0, 0.8333, 0.2542], ["H", 1.0, 0.3333, 0.2542], ["O", 0.4504, 0.1568, 0.9192], ["O", 0.5977, 0.5416, 0.8529], ["O", 0.1292, 0.4474, 0.6858], ["B", 0.0026, 0.9172, 0.7491], ["B", 0.9948, 0.5581, 0.6554], ["O", 0.6252, 0.3577, 0.9602], ["B", 0.1905, 0.5804, 0.7704], ["O", 0.3087, 0.3933, 0.6726], ["O", 0.6436, 0.3909, 0.6293], ["B", 0.7387, 0.9055, 0.6583], ["O", 0.3074, 0.6706, 0.6288], ["O", 0.4364, 0.9674, 0.6774], ["O", 0.117, 0.4993, 0.8276], ["O", 0.2393, 0.9593, 0.7118], ["O", 0.7998, 0.596, 0.8801], ["O", 0.2788, 0.6491, 0.7945], ["O", 0.1421, 0.0766, 0.8462], ["B", 0.986, 0.6824, 0.694], ["B", 0.2577, 0.1898, 0.8563], ["B", 0.1637, 0.6211, 0.8976], ["B", 0.0057, 0.5802, 0.7409], ["B", 0.1774, 0.3497, 0.6925], ["O", 0.6305, 0.8447, 0.8627], ["O", 0.8992, 0.7873, 0.8317], ["O", 0.4439, 0.7889, 0.7627], ["O", 0.6833, 0.7982, 0.8048], ["Al", 0.9972, 0.1515, 0.6489], ["O", 0.8656, 0.5122, 0.8333], ["B", 0.3936, 0.638, 0.899], ["Al", 0.4808, 0.8221, 0.9464], ["B", 0.9351, 0.4877, 0.947], ["B", 0.7401, 0.8589, 0.8789], ["O", 0.8759, 0.3604, 0.9605], ["B", 0.7714, 0.1128, 0.7474], ["O", 0.4102, 0.4939, 0.7488], ["B", 0.8193, 0.1763, 0.843], ["B", 0.3355, 0.1652, 0.9052], ["O", 0.4908, 0.9709, 0.6296], ["O", 0.4546, 0.7591, 0.9127], ["B", 0.2255, 0.7196, 0.6379], ["B", 0.5484, 0.8986, 0.7488], ["O", 0.8756, 0.9603, 0.8721], ["O", 0.8839, 0.5115, 0.9241], ["B", 0.5821, 0.4495, 0.9482], ["B", 0.2526, 0.5701, 0.8218], ["B", 0.5466, 0.3157, 0.7053], ["O", 0.5195, 0.3807, 0.7265], ["B", 0.5016, 0.0433, 0.653], ["O", 0.1933, 0.0461, 0.6713], ["O", 0.6033, 0.4503, 0.9188], ["O", 0.3054, 0.6939, 0.9611], ["O", 0.2819, 0.2389, 0.9206], ["Al", 0.419, 0.49, 0.8537], ["O", 0.0585, 0.8392, 0.8807], ["O", 0.3662, 0.5866, 0.8337], ["Al", 0.8145, 0.7687, 0.7975], ["B", 0.7989, 0.2266, 0.9466], ["O", 0.6751, 0.6447, 0.6593], ["O", 0.8629, 0.9944, 0.6714], ["O", 0.5553, 0.3661, 0.6762], ["B", 0.2726, 0.4371, 0.7426], ["B", 0.4882, 0.4876, 0.7264], ["O", 0.8404, 0.4155, 0.7885], ["O", 0.6757, 0.9838, 0.7589], ["O", 0.1863, 0.8077, 0.6282], ["O", 0.9982, 0.9731, 0.7234], ["O", 0.1871, 0.4686, 0.7586], ["O", 0.1079, 0.6304, 0.7616], ["O", 0.7599, 0.5802, 0.8005], ["B", 0.1856, 0.7064, 0.9512], ["B", 0.1882, 0.0678, 0.643], ["O", 0.5176, 0.5047, 0.9616], ["O", 0.4316, 0.4678, 0.6326], ["O", 0.0689, 0.2114, 0.6833], ["O", 0.8009, 0.1238, 0.961], ["O", 0.469, 0.978, 0.9583], ["Al", 0.4401, 0.0334, 0.715], ["O", 0.7485, 0.8467, 0.6315], ["O", 0.5603, 0.2055, 0.7094], ["Al", 0.9959, 0.9264, 0.8562], ["O", 0.0592, 0.0426, 0.6313], ["O", 0.8979, 0.4473, 0.74], ["O", 0.1332, 0.943, 0.7584], ["O", 0.853, 0.1276, 0.7256], ["O", 0.3087, 0.1321, 0.6286], ["O", 0.988, 0.9492, 0.962], ["O", 0.7186, 0.7656, 0.9], ["Al", 0.4767, 0.835, 0.6884], ["O", 0.8933, 0.8395, 0.7657], ["O", 0.2024, 0.2963, 0.9622], ["B", 0.2101, 0.5839, 0.6816], ["Al", 0.9419, 0.0704, 0.7055], ["B", 0.2452, 0.9725, 0.743], ["Al", 0.985, 0.4701, 0.8499], ["B", 0.0931, 0.893, 0.9073], ["O", 0.8642, 0.7102, 0.6275], ["O", 0.886, 0.2894, 0.8568], ["O", 0.8421, 0.6942, 0.9635], ["O", 0.3032, 0.1425, 0.9641], ["O", 0.6147, 0.8615, 0.6691], ["O", 0.8729, 0.1625, 0.6298], ["O", 0.3418, 0.1746, 0.8767], ["O", 0.9661, 0.4941, 0.6309], ["B", 0.5955, 0.3113, 0.6524], ["B", 0.8364, 0.3601, 0.7626], ["O", 0.9167, 0.5657, 0.6766], ["O", 0.1666, 0.7007, 0.9202], ["O", 0.2521, 0.5767, 0.8908], ["O", 0.034, 0.8115, 0.6825], ["O", 0.5834, 0.1847, 0.6541], ["B", 0.1458, 0.9378, 0.6898], ["B", 0.2975, 0.3913, 0.6438], ["O", 0.3765, 0.0169, 0.7503], ["O", 0.2169, 0.993, 0.9164], ["O", 0.1965, 0.8373, 0.9618], ["O", 0.1472, 0.6447, 0.6635], ["O", 0.3007, 0.32, 0.8466], ["Al", 0.5166, 0.5112, 0.6707], ["Al", 0.776, 0.6108, 0.8436], ["B", 0.4147, 0.7785, 0.7908], ["O", 0.7716, 0.2209, 0.7614], ["O", 0.0478, 0.5832, 0.8799], ["Al", 0.6233, 0.2937, 0.9242], ["O", 0.0527, 0.5824, 0.9626], ["O", 0.2158, 0.3461, 0.7206], ["O", 0.607, 0.809, 0.9638], ["O", 0.7271, 0.2187, 0.9231], ["Al", 0.6323, 0.8834, 0.8275], ["O", 0.4749, 0.8587, 0.8124], ["Al", 0.9481, 0.6539, 0.9], ["B", 0.823, 0.5034, 0.8051], ["B", 0.2583, 0.2284, 0.9488], ["O", 0.5165, 0.9205, 0.7213], ["Al", 0.3336, 0.0132, 0.9451], ["O", 0.4499, 0.557, 0.8901], ["Al", 0.6347, 0.5896, 0.8919], ["B", 0.7642, 0.7235, 0.6401], ["O", 0.983, 0.802, 0.925], ["O", 0.172, 0.3214, 0.6303], ["B", 0.9337, 0.8184, 0.9519], ["O", 0.0182, 0.6759, 0.7213], ["O", 0.5241, 0.5752, 0.7046], ["O", 0.7496, 0.0739, 0.8274], ["O", 0.3355, 0.6715, 0.6914]]}, "definitions": "The barrier for holes is the channel's valence edge less the insulator's, and that for electrons is the insulator's conduction edge less the channel's. By our own rule, the glass's valence edge passes over one filled level for every 20 anions, which in oxides usually puts it 0.2 to 0.7 eV under the highest, and with nitrogen can put it further. Its conduction edge passes over up to as many empty levels that are spread over fewer than ten atoms.", "run_times": ["r²SCAN and HSE06 on the channel's crystal (4 atoms): 11 s on 16 vCPUs (Intel Xeon).", "melt, quench and vibrations of the glass with PET-MAD, 6 runs (125 atoms): 2,327 to 3,425 s each on 4 vCPUs (AMD EPYC).", "r²SCAN relaxation of the glass in the DFT code, 6 runs (125 atoms): 206 to 721 s each on 16 vCPUs (AMD EPYC, Intel Xeon).", "levels of the glass in the DFT code, once with HSE06 and twice with dielectric-dependent PBE0, 6 runs (125 atoms): 221 to 334 s each on 16 vCPUs (AMD EPYC).", "melt and quench of the insulator on the channel with PET-MAD, 10 runs (312 atoms): 1,132 to 2,478 s each on 16 vCPUs (AMD EPYC, Intel Xeon).", "r²SCAN relaxation of the stack in the DFT code, 10 runs (402 atoms): 334 to 1,125 s each on 16 vCPUs (AMD EPYC, Intel Xeon)."]}